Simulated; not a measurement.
{"what": "Modifying a surface, as before an etch: added O, on bare VN(100)", "coverage": "1 O atom in the cell, which is 1.5 per nm², or 1/8 for each (1×1) cell of the unreconstructed face", "series": "The coverage changes, through 1, 2, 4, 6, 8, 12 and 16 in the cell.", "method": "Plane-wave PAW DFT in our DFT code, with a smooth cutoff centred on 570 eV, a shifted 4×4 mesh, a dipole correction, and Gaussian smearing of 0.2 eV, extrapolated to zero. Slabs and gases were relaxed in r²SCAN+rVV10. RPBE and rev-vdW-DF2 are single points on the r²SCAN+rVV10 structures and lattice, and of those only rev-vdW-DF2 has dispersion. The cell keeps the untreated lattice, so a modified layer can be strained. Energies have no zero-point, thermal or spin–orbit terms, and none is a barrier. Each slab's energy had a search for lower electronic states, spin-polarised ones included. Each gas is the lowest of a few shapes, in each functional's own lowest spin, which needn't be the measured ground state.", "starting_surface": "V₃₂N₃₂, over 67.0 Å². The slab was cut from the bulk crystal, with 4 atomic layers. The lowest 2 are held at the bulk's places.", "search": "Basin hopping with short anneals, on the learned potentials PET-MAD-XS and PET-MAD-S (1.6), which have no spin, tried 4,098 structures, with the added atoms on the surface, in its bonds and beneath it. The lowest structures on like materials were also tried here, first on a learned potential. The surface's own atoms could move, but none was added or lost. A structure didn't count if a molecule had come off, if two like added atoms had bonded, if one lay among the held atoms, or if it stood over 6 Å above the starting top. DFT calculated 2 of them and relaxed 2, with PET-MAD-S choosing the optimiser's steps. The lowest in this cell needn't be the real surface's form, nor one that it can reach.", "known_errors": "This surface's values haven't been checked against measurements. On elemental metals, r²SCAN+rVV10 overbound 14 measured adatoms by a mean 12% of their bonds (0.41 eV), and RPBE erred by 5%. Against nine measured enthalpies of reactions among main-group gases, the bare electronic energies were off by a mean 2% (0.16 eV) in r²SCAN+rVV10, 8% in RPBE, 5% in rev-vdW-DF2 and 2% in HSE06. Against four of tungsten's fluorides, which also lack spin–orbit coupling, r²SCAN+rVV10 overbound by a mean 7% (0.9 eV). Removal energies haven't been checked against measurements, and aren't etch rates. They can jump by several eV between coverages, with how well the hole heals. Of about 1,600 whose remaining atoms another calculation also reached, a fifth were over 10% lower with the rest in its lowest known form. RPBE's removal energies can be far below the others'. In one test each on Si, TiN and HfO₂, relaxing the slabs in RPBE at its own volume raised them by 1, 5 and 19% (up to 0.65 eV), which closed under a fifth of that difference. A second search, twice as hard and from another seed, ended over 0.05 eV a cell above or below the first in 3 of 78 plain overlayers, and in 33 of 76 rebuilt layers. Those 33 differed by a median 3% of the mean reaction energy (0.04 eV), and four by over 10%. On the same structures and one k-point, VASP differed from our DFT code by a mean 0.7% in both 173 reaction energies (0.01 eV) and 100 removal energies (0.03 eV). Lower structures can still have been missed. A rebuilt layer's shift of levels depends on the structure that its search ended in, which all the methods share. In 76 such layers a second search moved it by a mean 22% (0.24 eV) in r²SCAN+rVV10, and by up to 2 eV, with a change of sign. It moved 78 plain overlayers' shifts by a mean 4%, and seven of those by 0.05 to 0.5 eV. ", "doubts": ["Some of these results are doubtful; see the notes after them."], "lowest_structure_in_r²SCAN+rVV10": "Back bonds broken in the cell: 1. Added atoms that lie beneath a neighbour: 0.", "reaction_energies_eV (negative is downhill)": [{"reaction": "1/2 O₂(g) → O(surface)", "mean_from_the_starting_surface": {"r²SCAN+rVV10": -3.04, "RPBE": -2.62, "rev-vdW-DF2": -2.79}, "methods_on_its_sign": "they agree"}, {"reaction": "O(g) → O(surface)", "mean_from_the_starting_surface": {"r²SCAN+rVV10": -5.87, "RPBE": -5.52, "rev-vdW-DF2": -5.87}, "methods_on_its_sign": "they agree"}, {"reaction": "H₂O(g) → O(surface) + H₂(g)", "mean_from_the_starting_surface": {"r²SCAN+rVV10": -0.56, "RPBE": -0.26, "rev-vdW-DF2": -0.37}, "methods_on_its_sign": "they agree"}], "taking_off_an_atom": {"about": "The energy to take one atom of the surface into the gas, alone or with ligands from within 5 Å. PET-MAD-S ranked up to 12 unlike atoms that have enough within that reach, mostly with only their own and the nearest others, and DFT relaxed what the easiest of those left behind. That had no further search, so each value is an upper bound on its reaction's energy in this cell. A lone atom was taken from a modified site. Bonds and moves are net changes, since a like atom can drop into the hole. Only these products were tried.", "from_this_surface": [{"leaves_as": "VO(g)", "its_unpaired_electrons_in_r²SCAN+rVV10": 3, "energy_eV": {"r²SCAN+rVV10": 6.89, "RPBE": 5.27, "rev-vdW-DF2": 6.41}, "methods_on_the_sign": "they agree", "bonds_cut": {"V–N": 4}, "its_ligands": "It had 1 of its 1 ligand already.", "atoms_tried": 3, "largest_move_of_the_rest_Å": 0.17, "doubts": ["Some of these results are doubtful; see the notes after them."], "with_the_rest_in_its_lowest_known_form": {"about": "Another calculation reached a lower structure of the remaining atoms, by taking VBr₄ off the surface with added Br (4 in the cell). Getting there from this one may take several hops, which weren't calculated, or only another order of the spins.", "energy_eV": {"r²SCAN+rVV10": 6.63, "RPBE": 5.31, "rev-vdW-DF2": 6.47}, "doubts": ["Some of these results are doubtful; see the notes after them."], "notes_on_the_results": {"doubts": ["It's magnetic in r²SCAN+rVV10 (34.9 μB over all atoms) but hardly or not at all in rev-vdW-DF2, so that may be r²SCAN's known excess of magnetism.", "In r²SCAN+rVV10 the program warned of: unconfirmed state.", "In RPBE the program warned of: unconfirmed state.", "In rev-vdW-DF2 the program warned of: unconfirmed state."]}}, "notes_on_the_results": {"doubts": ["It's magnetic in r²SCAN+rVV10 (33.1 μB over all atoms) but hardly or not at all in rev-vdW-DF2, so that may be r²SCAN's known excess of magnetism.", "In r²SCAN+rVV10 the program warned of: unconfirmed state.", "In RPBE the program warned of: unconfirmed state.", "In rev-vdW-DF2 the program warned of: unconfirmed state."]}}, {"leaves_as": "NO(g)", "its_unpaired_electrons_in_r²SCAN+rVV10": 1, "energy_eV": {"r²SCAN+rVV10": 6.19, "RPBE": 4.65, "rev-vdW-DF2": 5.45}, "methods_on_the_sign": "they agree", "bonds_cut": {"V–N": 5, "V–O": 1}, "net_bonds_gained_by_the_rest": {"V–N": 1}, "its_ligands": "It had none of its 1 ligand, and took 1 from other atoms.", "atoms_tried": 1, "largest_move_of_the_rest_Å": 0.74, "doubts": ["Some of these results are doubtful; see the notes after them."], "notes_on_the_results": {"doubts": ["It's magnetic in r²SCAN+rVV10 (34.4 μB over all atoms) but hardly or not at all in rev-vdW-DF2, so that may be r²SCAN's known excess of magnetism.", "In r²SCAN+rVV10 the program warned of: unconfirmed state.", "In RPBE the program warned of: unconfirmed state.", "In rev-vdW-DF2 the program warned of: unconfirmed state."]}}], "from_the_starting_surface": [{"leaves_as": "V(g)", "its_unpaired_electrons_in_r²SCAN+rVV10": 5, "energy_eV": {"r²SCAN+rVV10": 7.63, "RPBE": 6.79, "rev-vdW-DF2": 8.02}, "methods_on_the_sign": "they agree", "bonds_cut": {"V–N": 5}, "atoms_tried": 1, "largest_move_of_the_rest_Å": 0.19, "doubts": ["Some of these results are doubtful; see the notes after them."], "with_the_rest_in_its_lowest_known_form": {"about": "Another calculation reached a lower structure of the remaining atoms, by taking VBr₄ off the surface with added Br (4 in the cell). Getting there from this one may take several hops, which weren't calculated, or only another order of the spins.", "energy_eV": {"r²SCAN+rVV10": 7.47, "RPBE": 6.84, "rev-vdW-DF2": 8.05}, "doubts": ["Some of these results are doubtful; see the notes after them."], "notes_on_the_results": {"doubts": ["It's magnetic in r²SCAN+rVV10 (34.9 μB over all atoms) but hardly or not at all in rev-vdW-DF2, so that may be r²SCAN's known excess of magnetism.", "In r²SCAN+rVV10 the program warned of: unconfirmed state.", "In RPBE the program warned of: unconfirmed state.", "In rev-vdW-DF2 the program warned of: unconfirmed state."]}}, "notes_on_the_results": {"doubts": ["It's magnetic in r²SCAN+rVV10 (34.2 μB over all atoms) but hardly or not at all in rev-vdW-DF2, so that may be r²SCAN's known excess of magnetism.", "In r²SCAN+rVV10 the program warned of: unconfirmed state.", "In RPBE the program warned of: unconfirmed state.", "In rev-vdW-DF2 the program warned of: unconfirmed state."]}}]}, "the_modified_layer": {"about": "All in r²SCAN+rVV10, as means over each group. For the surface's own atoms, two numbers are the values before and after the modification. Bonds are judged by distance. A back bond joins two of the starting surface's atoms, other than H and terminal groups, and counts as broken once it's 25% longer or another atom has gone into it. ICOHP (more negative for a stronger covalent bond, and not a bond energy) and the bond order ICOBI come from our DFT code's own, still provisional projection, and compare only between bonds of the same elements. Bader's charges are left out where their basins are in doubt. Löwdin's depend on the projection, and show only trends.", "added_atoms": [{"atoms": "1 O, bonded to 1 V", "height_over_those_Å": 1.58, "Bader_charge_e": -0.77, "Löwdin_charge_e": -0.41, "O–V": {"length_Å": 1.576, "ICOHP_eV": -11.1, "ICOBI": 2.1}}], "lowest_and_highest_added_atom_over_the_starting_top_Å": [2.05, 2.05], "mean_distance_to_the_nearest_like_added_atom_Å": {"O": 8.18}, "the_surface's_atoms": [{"atoms": "1 V, bonded to 1 O of the added atoms", "rise_Å": 0.68, "Bader_charge_e": [1.71, 2.0], "change_of_Löwdin_charge_e": 0.18, "size_of_the_Hirshfeld_moment_μB": [0.85, 0.3], "back_bonds_an_atom": {"before": 5.0, "kept": 4.0, "broken": 1.0}, "kept_back_bonds": {"to": "N", "length_Å": [2.056, 2.072], "ICOHP_eV": [-3.44, -3.16], "ICOBI": [0.549, 0.508]}}], "broken_back_bonds_in_the_cell": 1, "the_cell's_net_and_summed_absolute_moments_μB": {"before": [5.45, 36.8], "after": [5.48, 36.3], "note": "19.2 of that last sum lies on the held atoms at the slab's back, and not in the modified layer."}}, "levels_eV": {"work_function_before_and_after": {"r²SCAN+rVV10": [3.64, 4.39], "RPBE": [3.5, 4.2], "rev-vdW-DF2": [4.04, 4.69]}, "its_change": {"r²SCAN+rVV10": 0.75, "RPBE": 0.69, "rev-vdW-DF2": 0.65}}, "other_structures": {"others_that_r²SCAN+rVV10_relaxed_to_within_0.01_to_0.2_eV_a_cell": 0}, "structure": {"about": "Relaxed in r²SCAN+rVV10, in Cartesian Å, and without its 32 deepest atoms.", "cell": [[8.183, 0.0, 0.0], [0.0, 8.183, 0.0], [0.0, 0.0, 26.0]], "added": ["O 8.18 4.09 10.39"], "others": ["V 8.18 4.09 8.81", "N 4.09 2.06 8.35", "N 6.15 0.00 8.35", "N 4.09 6.13 8.35", "N 2.04 8.18 8.35", "N 6.18 4.08 8.28", "N 2.00 4.11 8.28", "N 0.01 6.09 8.28", "N 8.17 2.09 8.28", "V 2.04 2.06 8.17", "V 6.15 6.13 8.17", "V 8.18 0.00 8.17", "V 4.09 4.09 8.17", "V 4.09 8.18 8.15", "V 2.03 6.12 8.10", "V 6.15 2.06 8.10", "V 8.17 6.09 6.22", "V 6.19 4.11 6.22", "V 0.02 2.10 6.22", "V 1.99 4.08 6.22", "N 2.04 6.14 6.21", "N 6.14 2.05 6.21", "V 6.14 8.16 6.20", "V 4.07 2.05 6.20", "V 4.12 6.13 6.20", "V 2.04 0.02 6.20", "N 0.00 0.00 6.20", "N 4.09 4.09 6.20", "N 4.09 0.00 6.19", "N 2.04 2.05 6.17", "N 6.14 6.13 6.17", "N 0.00 4.09 6.15"]}, "notes_on_the_results": {"doubts": ["It's magnetic in r²SCAN+rVV10 (36.3 μB over all atoms) but hardly or not at all in rev-vdW-DF2, so that may be r²SCAN's known excess of magnetism.", "In r²SCAN+rVV10 the program warned of: unconfirmed state.", "In RPBE the program warned of: unconfirmed state.", "In rev-vdW-DF2 the program warned of: unconfirmed state.", "Of the starting surface: It's magnetic in r²SCAN+rVV10 (36.8 μB over all atoms) but hardly or not at all in rev-vdW-DF2, so that may be r²SCAN's known excess of magnetism.", "Of the starting surface: In r²SCAN+rVV10 the program warned of: unconfirmed state.", "Of the starting surface: In RPBE the program warned of: unconfirmed state.", "Of the starting surface: In rev-vdW-DF2 the program warned of: unconfirmed state."]}, "run_times": ["r²SCAN+rVV10 relaxation of the starting surface in our DFT code, with other functionals' single points (64 atoms): 5,488 s on 16 vCPUs (AMD EPYC).", "r²SCAN+rVV10 relaxations of a gas in our DFT code, with other functionals' single points, 7 runs (1 to 3 atoms): 29 to 3,866 s each on 8 vCPUs (AMD EPYC, AMD EPYC 9755).", "relaxations with the treatment undone, on the learned potential PET-MAD-S (1.6): 74 s on 32 vCPUs (AMD EPYC 9755).", "r²SCAN+rVV10 relaxations of the surfaces that products leave behind, in our DFT code, with other functionals' single points, 2 runs (63 atoms): 2,286 to 8,278 s each on 32 vCPUs (AMD EPYC, AMD EPYC 9755).", "basin hopping on the learned potentials PET-MAD-XS and PET-MAD-S (1.6), 2 runs (65 atoms): 443 to 717 s each on 16 vCPUs (AMD EPYC, Intel Xeon).", "r²SCAN+rVV10 relaxations of a coverage's candidates in our DFT code, with other functionals' single points (65 atoms): 8,465 s on 32 vCPUs (Intel Xeon).", "relaxations with a learned potential, and not DFT (65 atoms): 1 s on one shared H100.", "a look for atoms to remove, on the learned potential PET-MAD-S (1.6): 49 s on 32 vCPUs (AMD EPYC 9755)."]}